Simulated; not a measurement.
{"formula": "Mg4Ag3Ga4", "space_group": "C2/m", "property": "electric field gradients and quadrupole couplings", "method": {"name": "r²SCAN", "program": "dft", "known_error": "In our tests on 74 crystals, 83 quadrupole couplings of various elements lay typically 10% from the measured ones, and within 25% four times in five, though small ones can be far off."}, "notes": ["The gradients are for atoms at rest. Vzz is the tensor's principal value of largest size. A coupling is the size of eQVzz/h, for the isotope's tabulated quadrupole moment Q (Stone, IAEA, INDC(NDS)-0833, 2021). A site's number counts its element's sites in the structure's order."], "caution": "Some of these results are doubtful; see the notes after them.", "values": {"sites": {"Mg1": {"Vzz_1e21_V_per_m2": 0.26, "asymmetry": 0.32, "isotope": "25Mg", "quadrupole_coupling_size_MHz": 1.25, "highest_NQR_line_MHz": 0.366}, "Mg2": {"Vzz_1e21_V_per_m2": -0.15, "asymmetry": 0.41, "isotope": "25Mg", "quadrupole_coupling_size_MHz": 0.74, "highest_NQR_line_MHz": 0.215}, "Ag1": {"Vzz_1e21_V_per_m2": -5.88, "asymmetry": 0.19}, "Ag2": {"Vzz_1e21_V_per_m2": 7.28, "asymmetry": 0.03}, "Ga1": {"Vzz_1e21_V_per_m2": 8.33, "asymmetry": 0.19, "Vzz_axis": "along c", "isotope": "69Ga", "quadrupole_coupling_size_MHz": 34.4, "highest_NQR_line_MHz": 17.3}, "Ga2": {"Vzz_1e21_V_per_m2": 7.84, "asymmetry": 0.2, "Vzz_axis": "along c", "isotope": "69Ga", "quadrupole_coupling_size_MHz": 32.4, "highest_NQR_line_MHz": 16.3}}}, "structure": {"cell": {"a": 28.922, "b": 4.431, "c": 3.112, "beta": 90.28}, "sites": [["Mg", "4i", 0.1805, 0, 0.4954], ["Mg", "4i", 0.4474, 0, 0.5106], ["Ag", "2a", 0, 0, 0], ["Ag", "4i", 0.3608, 0, 0.0078], ["Ga", "4i", 0.0912, 0, 0.9908], ["Ga", "4i", 0.2713, 0, 0.0021]], "relaxed_in": "r²SCAN", "starting_structure": "a calculated one from the Alexandria database"}, "ground_state": {"method": "r²SCAN", "program": "dft", "energy_above_hull_meV_per_atom": 36, "magnetic_order": "none"}, "notes_on_the_results": {"notes": ["By Löwdin's projections, Ga1's p orbital along the axis of Vzz holds 0.81 electrons, and the two across it 1.16 each on average; Ga2's p orbital along the axis of Vzz holds 0.74 electrons, and the two across it 0.97 each on average. These counts move charge from anions to cations, so they compare only between sites with like neighbours, and to about 0.03 electron. In our tests such counts followed large changes of a gradient, but not always those of about 10%.", "At Mg1, Mg2, Ag1 and Ag2, a coarser mesh of k-points may change the gradient by up to a quarter, or by 0.04 × 10²¹ V/m² where it is small.", "The remaining notes are on the crystal's structure and ground state.", "The crystal's structure is within 0.1 Å of space group Cmmm.", "The crystal's relaxation began in space group P-1 with 11 atoms in the primitive cell, and ended within 0.03 Å of the higher symmetry of space group C2/m."]}, "run_times": {"this_property": ["r²SCAN single point with electric field gradients, 2 runs (11 atoms): 19 s (468 k-points) and 45 s (952 k-points) on 16 vCPUs (AMD EPYC).", "r²SCAN single point (11 atoms, 468 k-points): 21 s on 16 vCPUs (AMD EPYC).", "Together these used 23 vCPU-minutes."]}}